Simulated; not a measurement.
{"subject": "Segregation of Ru to the coherent interface of Rh(111) with Ru(0001)", "series": ["Guests at the coherent interface of Rh(111) with Ru(0001), in which the guest changes", "Ru at the interfaces of Rh (fcc), in which the other material or the faces that meet changes"], "method": "Plane-wave PAW r²SCAN, at a cutoff of 450 eV, with no spin–orbit coupling, zero-point energy or entropy. The periodic cell has 132 sites and one guest for every 0.75 nm² of the interface, 9.3 Å from its images. Its size is fixed, and its second interface, whose atoms are held, is 15.4 Å away across the Rh. The learned potential PET-MAD proposed forms at the interface from 16 starts. r²SCAN relaxed 2 of those forms, mostly the likeliest to be lowest. The perfect crystal, in a cell of 108 sites, was searched likewise. The starts had the guest both on sites and in holes, and an atom that it replaces goes to the perfect crystal. A guest beside a vacancy wasn't tried, and a large one may lie lower there. Nor was it tried on the sites of the Ru or inside that, where it may lie lower. Relaxations ran to 0.015 eV/Å, looser than the program's default, on 6 k-points with a Gaussian smearing of 0.25 eV. Each energy is a single point on 33 k-points, at a smearing of 0.15 eV, with a search for lower electronic states, extrapolated to no smearing. In those the program solves a few k-points and interpolates to the rest, which isn't its default, and the search's trials take a coarser mesh. The other cells' meshes are about as dense. The other methods are such single points on r²SCAN's lowest structures, scaled to their own volume of Rh: PBEsol (360 eV, lengths × 0.9943) and RPBE (360 eV, lengths × 1.0142). Neighbours are an element's atoms up to 1.25 times as far as its nearest. A segregation energy is a form's energy less that of the guest's lowest form in the perfect crystal, so a negative one means that the interface binds it. Whether the guest would dissolve or precipitate isn't tested.", "known_errors": "In our tests on 6 cases at interfaces, twice the area moved the lowest segregation energy by 0.04 eV on average (8% of the mean size, and at most 0.11 eV), and the change in the work of separation by 0.07 eV on average (8% of the mean size, and at most 0.18 eV). Harder searches on other potentials found a form over 0.05 eV lower, in the bulk or at the interface, in none of 20 random cases, and on the faces in 4 of 20. None of those tests had a compound wire or SiO2. ", "lab_check": "Too few measurements could be compared to pass or fail our segregation energies at interfaces. Against the only one, a loosely measured enthalpy at Al's interface with Al₂O₃, r²SCAN bound the guest too weakly, by 57% of the measured size.", "clean_interface": {"method": "r²SCAN", "surface_cells_of_wire_and_partner": [1, 1], "angle_between_their_shortest_lattice_vectors_deg": 0.0, "wire_strain_percent": 0, "partner_principal_strains_percent": [-0.6, -0.6], "wire_thickness_A": 15.4, "partner_thickness_A": 8.5, "wire_atoms_in_a_full_layer": 12, "wire_atoms_added_at_the_interface": 0, "wires_outer_layers": [{"atoms": 12, "spacing_from_the_partners_first_layer_A": 2.16}], "pairs_across_the_interface": {"Rh-Ru": {"shortest_A": 2.66, "within_3.46_A": {"pairs_per_nm2": 48.0, "mean_A": 2.66}}}, "work_of_separation_J_m2": 5.1, "work_of_parting_one_layer_within_the_wire_J_m2": 4.34, "found_by": "learned potentials' searches over translations and the number of the wire's atoms, with the lowest forms relaxed in r²SCAN. The orientation and termination were chosen, and the interface was kept sharp."}, "in_the_perfect_crystal": [{"form": "in place of Rh", "r²SCAN": {"site_without_the_guest": {"neighbours": "12 Rh at a mean 2.69 Å", "Voronoi_volume_A3": 13.7}, "guest_to_neighbours_A": {"Rh": [2.67, 2.67, 2.67, 2.67, 2.67, 2.67, 2.67, 2.67, 2.67, 2.67, 2.67, 2.67]}, "guest_Voronoi_volume_A3": 13.5, "largest_move_of_the_host_A": 0.01, "guest_Bader_charge_e": 0.25, "guest_Hirshfeld_moment_muB": 0.0}, "PBEsol": {"guest_Hirshfeld_moment_muB": 0.0}, "RPBE": {"guest_Hirshfeld_moment_muB": 0.0}}], "at_the_interface": [{"form": "in place of Rh, 1.1 Å from the plane", "such_places_per_nm2": 15.99, "r²SCAN": {"site_without_the_guest": {"neighbours": "3 Ru at a mean 2.66 Å and 9 Rh at a mean 2.70 Å", "Voronoi_volume_A3": 13.7}, "guest_to_neighbours_A": {"Ru": [2.64, 2.64, 2.65], "Rh": [2.67, 2.67, 2.67, 2.67, 2.67, 2.67, 2.72, 2.72, 2.72]}, "guest_Voronoi_volume_A3": 13.5, "largest_move_of_the_host_A": 0.02, "guest_Bader_charge_e": 0.17, "guest_Hirshfeld_moment_muB": 0.0, "segregation_energy_eV": 0.01}, "PBEsol": {"guest_Hirshfeld_moment_muB": 0.0}, "RPBE": {"guest_Hirshfeld_moment_muB": 0.0}}, {"form": "in place of Rh, 3.3 Å from the plane", "such_places_per_nm2": 15.99, "r²SCAN": {"site_without_the_guest": {"neighbours": "12 Rh at a mean 2.70 Å", "Voronoi_volume_A3": 13.8}, "guest_to_neighbours_A": {"Rh": [2.66, 2.66, 2.66, 2.67, 2.67, 2.67, 2.67, 2.67, 2.67, 2.71, 2.71, 2.71]}, "guest_Voronoi_volume_A3": 13.6, "largest_move_of_the_host_A": 0.02, "guest_Bader_charge_e": 0.22, "guest_Hirshfeld_moment_muB": 0.0, "segregation_energy_eV": 0.08}}], "lowest_form": {"segregation_energy_eV": {"r²SCAN": 0.01, "PBEsol": 0.02, "RPBE": 0.01}, "agreement": "In r²SCAN, PBEsol and RPBE the value is within 0.05 eV of zero."}, "cohesion": {"method": "The cell is parted between its two materials by 13 Å of vacuum, with a dipole correction, and relaxed. The change in the work of separation is the guest's energy on the faces less that in its lowest form at the interface (Rice and Wang's measure), so a positive one strengthens it and a negative one embrittles it. This is ideal brittle parting, with no plasticity, and it matters only as far as the guest gathers there. r²SCAN relaxed 3 of the potential's forms on the faces. The two materials stay joined at the cell's second interface.", "lab_check": "This sort missed its lab check, of the sign of a guest's effect on adhesion. With the guest in the lowest form that counted on either face, r²SCAN (in some cases r²SCAN+rVV10) had the right sign in 12 of 13 cases where it lowers a measured adhesion, and in 6 of 11 where it raises one (3 of 11 before we found values on oxides' faces unsound, and stopped counting them). With the guest kept on the wire's face those were 9 of 13 and 9 of 11. Most of the measurements are loose, and a bare face can be far more reactive than a real one.", "doubts": ["Some of these results are doubtful; see the notes after them."], "with_the_guest_on_the_face_of_the_wire": {"form": "in place of Rh, 2.1 Å beneath the outermost plane of the face of Rh", "r²SCAN": {"site_without_the_guest": {"neighbours": "12 Rh at a mean 2.68 Å", "Voronoi_volume_A3": 13.5}, "guest_to_neighbours_A": {"Rh": [2.62, 2.62, 2.62, 2.67, 2.67, 2.67, 2.67, 2.67, 2.67, 2.68, 2.68, 2.68]}, "guest_Voronoi_volume_A3": 13.3, "largest_move_of_the_host_A": 0.02, "guest_Bader_charge_e": 0.3, "guest_Hirshfeld_moment_muB": 0.04, "change_in_work_function_eV": -0.02, "segregation_energy_eV": -0.09}, "PBEsol": {"guest_Hirshfeld_moment_muB": 0.0}, "RPBE": {"guest_Hirshfeld_moment_muB": 0.0}, "change_in_work_of_separation_eV_per_guest": {"r²SCAN": -0.1, "PBEsol": -0.11, "RPBE": -0.1}, "at_this_coverage": {"r²SCAN": {"J_m2": -0.02, "percent_of_the_clean_work": -0.4}}, "agreement": "The methods agree on the sign. In r²SCAN, PBEsol and RPBE it lowers the work of separation of the interface. They span 0.01 eV, or 9% of the largest."}, "with_the_guest_on_the_face_of_the_other_material": {"form": "added, 1.7 Å beyond the outermost plane of the face of Ru", "r²SCAN": {"guest_to_neighbours_A": {"Ru": [2.36, 2.36, 2.36]}, "largest_move_of_the_host_A": 0.16, "guest_Bader_charge_e": -0.06, "guest_Hirshfeld_moment_muB": 0.53, "change_in_work_function_eV": -0.57, "segregation_energy_eV": 1.33}, "PBEsol": {"guest_Hirshfeld_moment_muB": 0.0}, "RPBE": {"guest_Hirshfeld_moment_muB": 0.0}, "change_in_work_of_separation_eV_per_guest": {"r²SCAN": 1.33, "PBEsol": 1.53, "RPBE": 1.16}, "at_this_coverage": {"r²SCAN": {"J_m2": 0.28, "percent_of_the_clean_work": 5.6}}, "agreement": "The methods agree on the sign. In r²SCAN, PBEsol and RPBE it raises the work of this parting, which isn't the easiest. They span 0.37 eV, or 24% of the largest."}, "notes_on_the_results": {"doubts": ["In r²SCAN, on the faces, the cell without the guest is magnetic, which may be an artefact.", "The clean Rh parts more easily within itself, so this isn't where the joint would break, and its own atoms may also gain by staying on the other face."]}}, "structure": {"about": "The lowest form at the interface, relaxed in r²SCAN, in Å, from the guest outwards. The interface is normal to z.", "cell": [[8.062, 4.654, 0.0], [-8.062, 4.654, 0.0], [1.344, -0.776, 23.932]], "atoms": "Ru 0.00 0.00 0.00; Ru -1.34 -0.77 2.14; Ru 1.35 -0.77 2.14; Ru 0.00 1.56 2.14; Rh 1.33 -2.31 -0.02; Rh -1.33 -2.31 -0.02; Rh -2.67 0.00 -0.02; Rh 2.67 0.00 -0.02; Rh -1.34 2.31 -0.02; Rh 1.34 2.31 -0.02; Rh -1.34 0.77 -2.24; Rh 0.00 -1.55 -2.24; Rh 1.34 0.77 -2.24; Ru 0.00 -3.10 2.15; Ru -2.69 1.56 2.15; Ru 2.69 1.56 2.15; Rh 0.00 3.11 -2.25; Rh -2.69 -1.55 -2.25; Rh 2.69 -1.55 -2.25; Ru 0.00 0.00 4.26; Ru -2.69 -3.10 2.15; Ru -4.03 -0.77 2.15; Ru 2.69 -3.10 2.15; Ru 4.03 -0.77 2.15; Rh 4.03 -2.33 -0.02; Rh -4.03 -2.33 -0.02; Rh -4.03 0.77 -2.25; Rh -2.69 3.10 -2.25; Rh -1.34 -3.88 -2.25; Rh 2.69 3.10 -2.25; Rh 4.03 0.77 -2.25; Rh -1.34 -0.77 -4.44; Rh 1.34 -0.77 -4.44; Rh 0.00 1.55 -4.44; Ru -1.34 -2.33 4.26; Ru -2.69 0.00 4.26; Ru 1.34 -2.33 4.26; Ru -1.34 2.33 4.26; Ru 2.69 0.00 4.26; Ru 1.35 2.33 4.26; Rh -5.37 0.00 -0.02; Rh 5.37 0.00 -0.02; Rh 0.00 -3.10 -4.44; Rh -2.69 1.55 -4.44; Rh 2.69 1.55 -4.44; Rh -2.69 -3.10 -4.44; Rh -4.03 -0.77 -4.44; Rh 4.03 -0.77 -4.44; Rh -1.34 3.88 -4.44; Ru -4.03 -2.32 4.27; Ru 4.03 -2.32 4.27; Ru 0.00 -4.65 4.27; Ru -1.34 -0.77 6.40; Ru 1.35 -0.77 6.40; Ru 0.00 1.56 6.40; Rh 0.00 0.00 -6.63; Ru -5.37 0.00 4.27; Ru 5.38 0.00 4.26; Ru -6.72 -0.77 2.15; Ru 6.72 -0.77 2.15; Ru 0.00 -3.10 6.41; Ru -2.68 1.56 6.41; Ru 2.69 1.56 6.41; Rh -6.72 0.78 -2.25; Rh -5.37 1.55 -4.44; Rh 1.34 -2.33 -6.63; Rh -1.34 -2.33 -6.63; Rh -2.69 0.00 -6.63; Rh -1.34 2.33 -6.63; Rh 2.69 0.00 -6.63; Rh 1.34 2.33 -6.63; Ru -2.68 -3.10 6.40; Ru -4.03 -0.77 6.40; Ru 2.69 -3.10 6.40; Ru 4.03 -0.77 6.40; Rh -8.06 0.00 -0.02; Rh -6.72 -0.77 -4.44; Rh -4.03 -2.33 -6.63; Rh -4.03 2.33 -6.63; Ru 0.00 0.00 8.52; Rh -5.37 0.00 -6.63; Rh 5.37 0.00 -6.63; Ru -1.34 -2.33 8.52; Ru -2.69 0.00 8.52; Ru 1.35 -2.33 8.52; Ru -1.34 2.33 8.52; Ru 2.69 0.00 8.52; Ru 1.35 2.33 8.52; Rh 0.00 -1.55 -8.82; Rh 1.34 0.78 -8.83; Rh -1.34 0.78 -8.83; Ru -6.72 -0.77 6.40; Ru 6.72 -0.77 6.40; Rh -2.69 -1.55 -8.82; Rh 2.69 -1.55 -8.82; Rh 0.00 3.10 -8.82; Ru 0.00 -4.65 8.52; Ru -4.03 -2.33 8.52; Ru 4.03 -2.33 8.52; Rh -1.34 -3.88 -8.83; Rh -2.69 3.10 -8.83; Rh -4.03 0.78 -8.83; Rh 4.03 0.78 -8.83; Ru -5.37 0.00 8.52; Ru 5.38 0.00 8.52; Rh -8.06 0.00 -6.63; Rh -5.37 -1.55 -8.83; Rh -1.34 -0.77 10.68; Rh 1.35 -0.77 10.68; Rh 0.00 1.55 10.68; Rh -6.72 0.78 -8.83; Rh 0.00 -3.10 10.68; Rh -2.69 1.55 10.68; Rh -1.34 -0.77 -11.02; Rh 2.69 1.55 10.68; Rh 1.34 -0.77 -11.02; Rh 0.00 1.55 -11.02; Rh -2.69 -3.10 10.68; Rh -4.03 -0.77 10.68; Rh 2.69 -3.10 10.68; Rh 4.03 -0.77 10.68; Rh 0.00 -3.10 -11.02; Rh -2.69 1.55 -11.02; Rh 2.69 1.55 -11.02; Rh -2.69 -3.10 -11.02; Rh -4.03 -0.77 -11.02; Rh 4.03 -0.77 -11.02; Rh -1.34 3.88 -11.02; Rh -5.37 1.55 -11.02; Rh -6.72 -0.77 10.68; Rh 6.72 -0.77 10.68; Rh -6.72 -0.77 -11.02"}, "run_times": ["relaxations with the learned potential PET-MAD, which propose the guest's sites, 3 runs (108 to 132 atoms): 96 to 190 s each on 16 vCPUs (AMD EPYC, Intel Xeon).", "r²SCAN relaxation, 8 runs (108 to 132 atoms): 100 to 519 s each on 8 vCPUs (AMD EPYC, Intel Xeon).", "r²SCAN single point, with a search for lower electronic states, in the DFT code, 3 runs (108 to 132 atoms): 33 to 122 s each on one H200.", "PBEsol stresses of the perfect crystal, for its lattice, in the DFT code (1 atoms): 6 s on 16 vCPUs (AMD EPYC).", "PBEsol single point, with a search for lower electronic states, in the DFT code, 2 runs (108 atoms): 144 to 375 s each on 8 vCPUs (AMD EPYC).", "RPBE stresses of the perfect crystal, for its lattice, in the DFT code (1 atoms): 5 s on 16 vCPUs (AMD EPYC).", "RPBE single point, with a search for lower electronic states, in the DFT code, 2 runs (108 atoms): 247 to 387 s each on 8 vCPUs (AMD EPYC).", "r²SCAN single point, with a search for lower electronic states, in the DFT code, 3 runs (132 atoms): 950 to 2,676 s each on 16 vCPUs (Intel Xeon).", "PBEsol single point, with a search for lower electronic states, in the DFT code, 2 runs (132 atoms): 291 to 378 s each on 16 vCPUs (AMD EPYC 9R45, Intel Xeon).", "RPBE single point, with a search for lower electronic states, in the DFT code, 2 runs (132 atoms): 504 to 568 s each on 16 vCPUs (Intel Xeon 6975P-C).", "r²SCAN relaxation (132 atoms): 20 s on one H200.", "r²SCAN relaxation, 4 runs (132 to 133 atoms): 353 to 562 s each on 16 vCPUs (AMD EPYC, Intel Xeon).", "r²SCAN single point, with a search for lower electronic states, in the DFT code, 3 runs (132 to 133 atoms): 150 to 200 s each on one H100.", "PBEsol single point, with a search for lower electronic states, in the DFT code, 4 runs (132 to 133 atoms): 647 to 1,782 s each on 32 vCPUs (AMD EPYC 9755, Intel Xeon).", "RPBE single point, with a search for lower electronic states, in the DFT code, 4 runs (132 to 133 atoms): 639 to 1,417 s each on 32 vCPUs (Intel Xeon)."]}